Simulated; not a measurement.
{"formula": "ZnGa2Te4", "space_group": "I-4", "property": "point defect", "of": {"defect": "Te vacancy"}, "method": {"name": "HSE06 supercell at one k-point, with the atoms held where r²SCAN+rVV10 left them after a search in PBEsol, and corrected for its size", "program": "VASP 6.6.1, with our DFT code for the band gap and the permittivities, and pydefect 0.10.1 for the correction", "known_error": "Seven anion vacancies' levels were 0.5 eV from measured ones on average."}, "notes": ["Charges from +2 to −2 were calculated, in a supercell of 56 atoms whose images lie 11.9 Å apart. There, at one mean-value k-point, away from Γ, VASP relaxed 13 defect structures with PBEsol, and then, with r²SCAN+rVV10, the best at each charge that the defect held. A relaxation stops, often at its first step in the second functional, once it is predicted to gain under 4 meV more in the first or 8 meV in the second, and that gain is counted. One that runs out of steps may have up to 50 meV left. The size correction (after Kumagai and Oba) uses a static permittivity of 11.4 to 11.9 by axis.", "The remaining notes are on the crystal's structure and ground state.", "The gap in r²SCAN+rVV10 is typically 20 to 30% too narrow, by our tests.", "With spin–orbit coupling a gap in r²SCAN+rVV10 is usually too narrow, so it needn't be nearer the real one than the gap without."], "caution": "Some of these results are doubtful; see the notes after them.", "structure": {"cell": {"a": 5.971, "c": 11.811}, "sites": [["Zn", "2a", 0, 0, 0], ["Ga", "2b", 0, 0, 0.5], ["Ga", "2c", 0, 0.5, 0.25], ["Te", "8g", 0.2327, 0.2645, 0.6335]], "relaxed_in": "r²SCAN+rVV10", "starting_structure": "a calculated one from the Materials Project"}, "values": {"host_band_gap_eV": 1.8, "stable_charges": [2, 0, -1, -2], "transition_levels": [{"charges": "+2/0", "above_valence_band_eV": 0.44, "below_conduction_band_eV": 1.37}, {"charges": "0/-1", "above_valence_band_eV": 1.42, "below_conduction_band_eV": 0.38}, {"charges": "-1/-2", "above_valence_band_eV": 1.49, "below_conduction_band_eV": 0.31}]}, "ground_state": {"method": "r²SCAN+rVV10", "program": "our DFT code", "energy_above_hull_meV_per_atom": 0, "magnetic_order": "none"}, "notes_on_the_results": {"notes": ["VASP then ran HSE06 on five of the defect's structures and on the perfect cell, with the atoms held. Those are the states that were stable in r²SCAN or might become so, and the hybrid hasn't tested any other charge. The valence-band top is the perfect cell's highest level, moved by r²SCAN's step from its k-point to the true top, and the gap of 1.8 eV is HSE06's by our DFT code. These values leave out spin–orbit coupling, which narrows the ground state's gap by 0.27 eV.", "As the Fermi level rises through the gap, the defect's charge goes from +2 to 0, then −1, then −2. (+2/0) lies 0.44 eV above the valence-band top and 1.37 eV below the conduction-band bottom. It takes more than one electron at once (negative U), and there the charge +1 lies 0.33 eV higher. (0/−1) lies 1.42 eV above the valence-band top and 0.38 eV below the conduction-band bottom. (−1/−2) lies 1.49 eV above the valence-band top and 0.31 eV below the conduction-band bottom.", "Counting from the valence-band top, the study from r²SCAN+rVV10's energies, in the same gap, has (+2/0) at 0.28 eV; (0/−1) at 1.28 eV; (−1/−2) at 1.44 eV.", "At a charge of +2, its 2 nearest Ga (at first 2.63 Å away) move about 0.65 Å outwards, and its nearest Zn (at first 2.65 Å away) moves about 0.65 Å outwards. At a charge of 0, its 2 nearest Ga (at first 2.63 Å away) move about 0.55 Å inwards, and its nearest Zn (at first 2.65 Å away) moves about 0.6 Å outwards. At a charge of −1, with one unpaired electron and 58% of the atoms' spin on two Ga and one Te, its 2 nearest Ga (at first 2.63 Å away) move about 0.65 Å inwards, and its nearest Zn (at first 2.65 Å away) moves about 0.55 Å outwards. At a charge of −2, its 2 nearest Ga (at first 2.63 Å away) move about 0.75 Å inwards, and its nearest Zn (at first 2.65 Å away) moves by under 0.05 Å on average.", "The charge −1 is stable by only 0.04 eV, which is within this method's error, so it may not be stable at all."]}, "run_times": {"this_property": ["Our DFT code, r²SCAN single point, 2 runs (7 atoms): 6 s (4×4×4 k-mesh) and 13 s (200 k-points) on 4 vCPUs.", "Our DFT code, r²SCAN single point with band energies, 2 runs (7 atoms, 4×4×4 k-mesh): 8 s (bands at 27 k-points) and 18 s (bands at 62 k-points) on 4 vCPUs.", "Our DFT code, HSE06 single point with band energies (7 atoms, 75 k-points, bands at 4 k-points): 1.8 min on 16 vCPUs (AMD EPYC).", "Our DFT code, r²SCAN single point with band energies (7 atoms, 5×5×5 k-mesh, bands at 4 k-points): 9 s on 4 vCPUs (AMD EPYC).", "Our DFT code, r²SCAN DFPT Γ-point phonons, permittivity and Born charges with their ground state (7 atoms, 75 k-points, 7×7×7 k-mesh for the density and further k-points of its own for the field's response): 65 s on 16 vCPUs (AMD EPYC).", "pydefect, finite-size charge corrections, 18 runs: 2 to 4 s each on 4 vCPUs, summing to 59 s.", "Its runs, timed or not, include those on the perfect crystal, and the semilocal search for the defect's structures."]}}